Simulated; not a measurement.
{"formula": "Sr4Sn4O11", "space_group": "Pm", "property": "Seebeck coefficient against doping and temperature", "of": {"carriers": "holes"}, "method": {"name": "Boltzmann equation at a constant relaxation time, on r²SCAN's bands with spin–orbit coupling", "program": "The DFT code and BoltzTraP2 26.3.1", "known_error": "In our tests on 18 doped crystals with gaps under 1 eV in r²SCAN, it missed 76 measured coefficients by 24 μV/K in the median, and nine in ten by under 100."}, "notes": ["BoltzTraP2 interpolated the bands from 235 k-points that symmetry leaves distinct, and misses further points near the edges by about 1 meV.", "The undoped values hang on the gap, and the coefficient above all on the assumption that electrons and holes have the same relaxation time. At 300 K they hold only for a perfect crystal, since a real one's defects can outnumber so few carriers.", "Each mass is that of one parabolic band with as many holes and the same conductivity or Seebeck coefficient. Those are of the holes alone, and count the undoped crystal's own among them.", "While one sign of carrier conducts, the coefficient depends on how the relaxation time changes with energy, and not on its length. The second set of values has scattering in proportion to the density of states, which in doped crystals missed measurements by more, nearly always falling short, and sometimes had the wrong sign.", "The highest power factor is sought among the dopings of 10¹⁷ to 10²¹ per cm³ that give the coefficient the carriers' own sign, and leave the Fermi level within 0.5 eV of the gap.", "Doping only moves the Fermi level in the static crystal's bands, which is crude at 10²¹ per cm³. Phonon drag and polarons are left out, and whether the crystal can be so doped or so heated isn't calculated.", "The remaining notes are on the crystal's structure and ground state.", "The gap of an oxide of Zn, Cd, In or tetravalent Sn in r²SCAN is often half the real one."], "caution": "Some of these results are doubtful; see the notes after them.", "structure": {"cell": {"a": 5.796, "b": 7.876, "c": 5.824, "beta": 90.27}, "sites": [["Sr", "1a", 0, 0, 0], ["Sr", "1a", 0.4947, 0, 0.5038], ["Sr", "1b", 0.5007, 0.5, 0.5618], ["Sr", "1b", 0.9846, 0.5, 0.0569], ["Sn", "2c", 0.4938, 0.2506, 0.0311], ["Sn", "2c", 0.997, 0.26, 0.5311], ["O", "1a", 0.5684, 0, 0.0539], ["O", "1a", 0.9301, 0, 0.5417], ["O", "1b", 0.4169, 0.5, 0.0055], ["O", "2c", 0.2144, 0.2208, 0.2479], ["O", "2c", 0.2789, 0.213, 0.7504], ["O", "2c", 0.7117, 0.2925, 0.3091], ["O", "2c", 0.772, 0.2866, 0.8119]], "relaxed_in": "r²SCAN", "starting_structure": "a calculated one from the Open Quantum Materials Database"}, "values": {"net_doping_per_cm3": [1e+18, 1e+19, 1e+20, 1e+21], "seebeck_coefficient_microvolt_per_K": {"300 K": [526, 339, 160, 34], "600 K": [-122, 271, 232, 66], "900 K": [-133, -51, 235, 92]}, "seebeck_coefficient_with_scattering_by_density_of_states_microvolt_per_K": {"300 K": [414, 274, 110, 23], "600 K": [-301, -107, 180, 44], "900 K": [-224, -226, 54, 62]}, "seebeck_coefficient_by_axis_microvolt_per_K": {"best conducting": {"300 K": [535, 344, 165, 36], "600 K": [-370, 347, 238, 71], "900 K": [-290, 85, 260, 97]}, "second": {"300 K": [534, 342, 162, 32], "600 K": [37, 345, 232, 61], "900 K": [-20, -309, 251, 84]}, "third": {"300 K": [415, 284, 91, -16], "600 K": [43, -274, 118, 41], "900 K": [-24, 79, -164, 154]}}, "conductivity_over_relaxation_time_1e18_per_ohm_m_s": {"300 K": [0.024, 0.24, 2.2, 17], "600 K": [0.21, 0.26, 2.0, 16], "900 K": [1.0, 0.9, 1.9, 15]}, "conductivity_over_relaxation_time_by_axis_1e18_per_ohm_m_s": {"best conducting": {"300 K": [0.036, 0.35, 3.4, 28], "600 K": [0.25, 0.37, 3.2, 27], "900 K": [1.3, 0.97, 3.1, 25]}, "second": {"300 K": [0.031, 0.31, 3.0, 22], "600 K": [0.21, 0.32, 2.7, 21], "900 K": [0.98, 0.91, 2.5, 19]}, "third": {"300 K": [0.0053, 0.049, 0.35, 0.29], "600 K": [0.17, 0.095, 0.2, 0.38], "900 K": [0.81, 0.8, 0.29, 0.54]}}, "undoped_seebeck_coefficient_microvolt_per_K": {"300 K": -294, "600 K": -176, "900 K": -140}, "undoped_seebeck_coefficient_with_scattering_by_density_of_states_microvolt_per_K": {"300 K": -528, "600 K": -299, "900 K": -222}, "undoped_seebeck_coefficient_by_axis_microvolt_per_K": {"best conducting": {"300 K": -584, "600 K": -362, "900 K": -288}, "second": {"300 K": -74, "600 K": -38, "900 K": -31}, "third": {"300 K": -48, "600 K": -32, "900 K": -36}}, "undoped_conductivity_over_relaxation_time_1e18_per_ohm_m_s": {"300 K": 0.0044, "600 K": 0.23, "900 K": 1.0}, "undoped_conductivity_over_relaxation_time_by_axis_1e18_per_ohm_m_s": {"best conducting": {"300 K": 0.0059, "600 K": 0.3, "900 K": 1.3}, "second": {"300 K": 0.004, "600 K": 0.21, "900 K": 0.99}, "third": {"300 K": 0.0034, "600 K": 0.18, "900 K": 0.82}}, "undoped_carriers_of_each_sign_per_cm3": {"300 K": 4.3e+16, "600 K": 2.4e+18, "900 K": 1.2e+19}, "fermi_level_below_the_valence_band_top_eV": {"300 K": [-0.1, -0.03, 0.04, 0.23], "600 K": [-0.19, -0.13, 0.0, 0.23], "900 K": [-0.23, -0.2, -0.06, 0.21]}, "conductivity_mass_in_electron_masses": {"300 K": [1.2, 1.2, 1.3, 1.7], "600 K": [1.4, 1.4, 1.4, 1.7], "900 K": [1.5, 1.5, 1.5, 1.9]}, "seebeck_mass_in_electron_masses": {"300 K": [1.4, 1.4, 1.4, 1.1], "600 K": [1.4, 1.4, 1.4, 1.1], "900 K": [1.3, 1.3, 1.3, 1.1]}, "highest_power_factor_over_relaxation_time_1e10_W_per_m_K2_s": {"300 K": 5.8, "600 K": 12, "900 K": 17}, "doping_at_that_power_factor_per_cm3": {"300 K": 1e+20, "600 K": 3e+20, "900 K": 4e+20}, "seebeck_coefficient_at_that_power_factor_microvolt_per_K": {"300 K": 140, "600 K": 161, "900 K": 162}, "gap_of_these_bands_eV": 0.31}, "ground_state": {"method": "r²SCAN", "program": "dft", "energy_above_hull_meV_per_atom": 84, "magnetic_order": "none"}, "notes_on_the_results": {"notes": ["The undoped crystal's own electrons and holes change the coefficient by 10 μV/K or more up to 10¹⁹ per cm³ at 600 K and up to 10²⁰ at 900 K, and the second set's often at heavier doping and lower temperature too. Those values, of which some even have their sign reversed, hang on the gap, and on giving electrons and holes the same relaxation time. r²SCAN usually makes a gap too narrow. HSE06 gives these bands a gap of 0.64 eV.", "The bands have a gap of 0.31 eV, against a gap of 0.30 eV without spin–orbit coupling.", "Within 0.3 eV of their top, the valence bands have maxima at the zone-boundary point k = (0.5, 0.5, −0.5) (one valley). Here k is in the reciprocal axes of the conventional cell. Valleys with a barrier of under 15 meV between them count as one.", "The values without an axis are for grains of all orientations side by side. In so low a symmetry the axes are the conductivity's principal ones, which are found anew at each doping and temperature. It can conduct under 5% as well along the third as it does at best, so the coefficient there is of little use, and a few carriers of the other sign can set it."]}, "run_times": {"this_property": ["r²SCAN+SOC single point with band energies, 3 runs (19 atoms, 72 k-points): from 50 s (bands at 52 k-points) to 2.0 min (bands at 158 k-points) on 16 vCPUs (AMD EPYC), summing to 3.9 min.", "BoltzTraP2, band interpolation and Boltzmann transport (19 atoms, 4 bands, 235 irreducible k-points): 4 s on 4 vCPUs (AMD EPYC).", "BoltzTraP2, band interpolation and search for valleys (19 atoms, 4 bands, 235 irreducible k-points): 2 s on 4 vCPUs (AMD EPYC).", "Together these used 63 vCPU-minutes."]}}